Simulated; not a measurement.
{"formula": "Pd8Cu2Si", "space_group": "C2/m", "property": "relaxed structure and formation energy", "method": {"name": "r²SCAN", "program": "dft", "known_error": "On alloys and other crystals with few anions or none in our tests, it missed measured formation enthalpies by 0.05 eV per atom and volumes by 1.5% on average. Its competing phases and elements may have used any of our builds. Put on one zero, their energies agreed within 0.13 meV per atom in nine of ten, but about one magnetic run in fifty ended in another state."}, "notes": ["A learned potential took the relaxation's first steps, and DFT finished it. No distortion of lower symmetry was looked for, except any that an order of spins or orbitals brings, so the crystal may be unstable against one.", "The hull is built from a list of measured and predicted phases of these elements, in the same method. Most of those were relaxed by a learned potential and then loosely by DFT, which in a few left the potential's cell as it was.", "In our tests the cohesive energies of 22 transition metals missed by 0.4 eV per atom on average, and a compound carries its elements' errors in proportion.", "The states at the Fermi level are averaged over about 0.1 eV.", "A label such as Pd1 counts that element's sites, in the structure's order.", "The formation energy is relative to fcc Pd (ferromagnetic in r²SCAN, unlike the real metal; the moments lower that metal by about 10 meV per Pd atom), fcc Cu and diamond Si.", "Our list of phases has no other structure of this formula, so none was compared."], "values": {"formation_energy_eV_per_atom": -0.215, "energy_above_hull_meV_per_atom": 58, "cohesive_energy_eV_per_atom": 4.33, "band_gap_eV": 0.0, "states_at_fermi_level_per_eV_per_atom": 0.5, "unenhanced_sommerfeld_coefficient_mJ_per_K2_per_mol_of_atoms": 1.17, "density_g_per_cm3": 10.52, "volume_Å3_per_atom": 14.45, "magnetic_order": "none", "dimensions_of_bonding": 3, "is_polar": false, "nearest_neighbours_Å": {"Pd–Si": 2.31, "Pd–Cu": 2.55}, "neighbours": {"Pd1": "1 Si at 2.34 Å, 3 Cu (2 at 2.62 and 1 at 2.93 Å) and 7 Pd at 2.68 to 2.99 Å", "Pd2": "1 Si at 2.31 Å, 3 Cu (1 at 2.55 and 2 at 2.69 Å) and 7 Pd at 2.68 to 2.99 Å", "Pd3": "4 Cu (1 at 2.56, 2 at 2.74 and 1 at 3.05 Å) and 8 Pd at 2.69 to 2.82 Å", "Pd4": "2 Si at 2.60 Å, 2 Cu at 2.63 and 3.04 Å and 8 Pd at 2.79 to 2.86 Å", "Cu": "12 Pd at 2.55 to 3.05 Å [anticuboctahedron]", "Si": "8 Pd (2 at 2.31, 2 at 2.34 and 4 at 2.60 Å) [cube]"}, "shortest_distances_of_other_pairs_Å": {"Cu–Cu": 3.77}, "lowest_mixture_of_other_formulas": [{"formula": "Pd6Cu2Si", "space_group": "P4_2/mnm", "share_of_atoms": 0.818, "formation_energy_eV_per_atom": -0.334, "structure_is_from": "OQMD"}, {"formula": "Pd", "share_of_atoms": 0.182}], "energy_above_that_mixture_meV_per_atom": 58}, "structure": {"cell": {"a": 13.945, "b": 4.342, "c": 5.605, "beta": 110.54}, "sites": [["Pd", "4i", 0.1182, 0, 0.4165], ["Pd", "4i", 0.1509, 0, 0.9174], ["Pd", "4i", 0.3168, 0, 0.779], ["Pd", "4i", 0.4859, 0, 0.2407], ["Cu", "4i", 0.3107, 0, 0.3172], ["Si", "2a", 0, 0, 0]], "relaxed_in": "r²SCAN", "before_relaxation": {"source": "a calculated one from the Alexandria database", "space_group": "C2/m", "cell": {"a": 14.096, "b": 4.397, "c": 5.69, "beta": 111.05}, "sites": [["Pd", "4i", 0.1205, 0, 0.4136], ["Pd", "4i", 0.1494, 0, 0.9125], ["Pd", "4i", 0.3178, 0, 0.7847], ["Pd", "4i", 0.4875, 0, 0.2427], ["Cu", "4i", 0.3108, 0, 0.3183], ["Si", "2a", 0, 0, 0]]}}, "notes_on_the_results": {"notes": ["No lower state came from starting with parallel or opposed spins."]}, "run_times": {"relaxation_and_ground_state": ["The learned potential PET-MAD, first guess at the structure, which DFT may not use (11 atoms): 13 s on 4 vCPUs (AMD EPYC).", "r²SCAN single point, 3 runs (11 atoms): from 13 s (200 k-points, light settings) to 20 s (64 k-points, spin-polarised) on 4 vCPUs, summing to 48 s.", "r²SCAN single point, 9 runs: from 7 s (11 atoms, 200 k-points, spin-polarised, light settings) to 25 s (22 atoms, 120 k-points, spin-polarised, light settings) on 16 vCPUs, summing to 2.2 min.", "r²SCAN relaxation, 2 runs (11 atoms): 16 s (243 k-points, 6 steps) and 24 s (576 k-points, 5 steps) on 16 vCPUs.", "r²SCAN single point with band energies (11 atoms, 315 k-points, bands at 433 k-points): 18 s on 16 vCPUs (AMD EPYC).", "Together these used 55 vCPU-minutes."]}}